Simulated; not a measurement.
{"film": "amorphous In–W oxide (In:W = 5:1)", "defect": "one added H", "series": "Added H atoms in amorphous In–W oxide (In:W = 5:1), from site to site", "method": "Plane-wave PAW DFT in our DFT code, at the one k-point (¼, ¼, ¼) and at the film's own fixed lattice. r²SCAN found the structures, with the middle of a smooth cutoff at 330 eV in the searches and then at 540 eV. HSE06, DD-PBE0 and HISS are single points at those structures, at 510 eV. DD-PBE0 has 1/ε∞ = 0.258 of exact exchange, by the film's calculated ε∞, and HISS is a double range-separated hybrid. An even number of electrons was relaxed without spin, and then tested for a lower magnetic state in r²SCAN, but in the hybrids' single points only at saddles with a narrow gap, and where W has about a fifth or more of r²SCAN's highest filled level. \"HSE06, relaxed\" is no single point, but has each structure converged again in HSE06. At each charge DFT relaxed starting structures about the site, and for a full shell that stayed there a learned potential proposed more. The lowest form at the site was taken, which needn't be the lowest in the cell. Where hops were searched, it then settled, step by step, into any lower minimum that it reaches with its electrons kept, either over less than 0.2 eV or, if that minimum is no hop away, by a way no higher than its lowest hop. Values are for the settled form unless they say otherwise. No search was made for single electrons on one or two W ions, which r²SCAN may not hold. H was searched throughout one sphere, of radius 3.5 Å about an O, so its forms lie at different places. At +1 it's a hydroxyl. At −1 it was searched as H⁻ on metal, and separately as a hydroxyl beside two electrons that metals trap within 4.2 Å of the H, and a level takes the lower of those in each method unless it says otherwise. That second search mostly began by drawing two metals together as the O between them made way, or by making room for a lone pair on any Sn, Sb or Ge. It had no learned potential, hops or settling, so how fast its form arises is unknown, and charge 0 wasn't started from it. A formation energy has the Fermi level at the conduction edge, counts O from ½O₂ and H from ½H₂ at rest, and has Kumagai and Oba's correction for a charge's images. A level (q/q′) is the Fermi level at which those charges tie. Levels are counted from the same method's conduction edge in the perfect cell, with its atoms at rest, so a negative one is in the gap and a positive one in the band. That edge is at Γ, from a 2×2×2 mesh. Electrons that spread over more than a quarter of the atoms are the band's, and give no value. Atoms' shares and charges, lengths and harmonic wavenumbers are r²SCAN's. A free energy adds the ideal gas and three modes for each atom that comes or goes, and no other change in the film's vibrations or edges. To see whether the glass itself had relaxed, each full shell's form was undone, with any missing O put back in the best of up to 25 holes. A form one hop away wasn't, and may include such a gain. It's the end of one of the lowest few hops, and others may end lower. A metal counts as bonded to O and to H within 2.65 and 2.45 Å for In and 2.55 and 2.25 Å for W. A bond to O is broken or made if it passes that by 0.15 Å on both sides. Coordinates are in Å from the O, the vacant site, the H or the middle of two H.", "film's_making": "The film is modelled by 6 cubic and periodic cells of 165 atoms, with no surface and no hydrogen of their own. They're fully oxidised (In at +3, W at +6), so no cation dopes them, and they have no carriers. A learned potential cooled each from a melt, at 30 K/ps from 1,900 to 700 K, at no pressure. Its cations began mixed at random, and cells so small can't show whether they would separate. r²SCAN relaxed the cells to zero pressure, though a cube keeps a shear stress, mostly of 1 to 2 GPa, and aged them: it put a vacancy (neutral, and +2) or a proton at each O, or a hydride beside each metal atom, relaxed, undid that and relaxed again, and kept forms that were over 0.04 eV lower with no O–O or metal–metal bond. A wider search can still find lower ones. A sputtered or ALD film isn't made so, and its structure may differ.", "known_errors": "A random sample of defects was repeated, across some tens of amorphous oxides of In or Sn with various other cations. At the same structures, 34 r²SCAN levels differed in VASP by 0.03 eV, and 70 formation energies by 0.05 (root mean squares; 2 and 4% of the gap). From each method's conduction edge, 136 levels lay on average 0.53 eV higher in r²SCAN than in the RPA with G₀W₀'s edge, and 0.38 higher in HSE06 (20 and 14% of G₀W₀'s gap). DD-PBE0's and HISS's differed from the RPA's by 2 and 4% of it (root mean squares), though their gaps are 19 and 23% wider. None of those was a one-electron level, or that of a hydroxyl's own search. At 16 sites in ten oxides with other cations than In, Ga and Zn, about 50% more starts were added to r²SCAN's search for a hydroxyl at −1. Fourteen kept their energy within 0.05 eV. One came out 0.09 eV higher, and one 0.74 lower, which lowers its level by about a third of r²SCAN's gap. The following tests are of the same methods in amorphous In–Ga–Zn oxides. At 34 sites r²SCAN's search was repeated with twice the effort and another seed. Of their 60 forms, 49 kept their energy within 0.05 eV. Seven came out lower, by up to 0.4 eV (about 30% of r²SCAN's gap), and four higher, by up to 0.75. Forms in five compositions were relaxed again in cells eight times as large, in r²SCAN at the lower cutoff and with no new search. Some bare vacancies then gave their electrons to the band, and fell by 0.4 to 1.5 eV (30% of r²SCAN's gap or more), so the small cell can hold forms that a film wouldn't. They were all three neutral ones whose filled level lay within 0.3 eV of the conduction edge, three of 13 from there to 0.7, and seven of nine at +1 within 0.6, but none of 13 deeper forms. With electrons kept at the defect, 39 levels moved by 0.05 eV (root mean square; 4% of that gap), and 81 formation energies by 0.06, but 20 others, in which more than five atoms move over 0.5 Å, by 0.18 (15%). Those tests were made before the hydroxyl was searched at −1. With about twice the starts its energy stayed within 0.05 eV at 17 of 24 sites, fell at six, by up to 0.3 eV (about 25% of r²SCAN's gap), and rose at one, by 0.4. A site then also starts from the whole cell's other minima, which lowered about one in eight, by a median of 0.3 eV and up to 1.2. Others may be missed by as much. In cells eight times as large, 20 forms with two electrons trapped beside one H were relaxed again too. Five of the nine whose filled level lay over r²SCAN's conduction edge or within 0.3 eV of it gave them to the band, but none of 11 deeper ones. With their electrons kept, their levels moved by 0.05 eV (root mean square; 3% of r²SCAN's gap). With the hydroxyl, 13 r²SCAN levels differed in VASP by 0.02 eV (2% of the gap), and 11 lay on average 0.57 eV over the RPA's, HSE06's 0.36 over, DD-PBE0's 0.04 under and HISS's 0.06 over (19, 12, 1 and 2% of G₀W₀'s gap). The correction for images puts its whole charge at the H, which by a model of two point charges lowers its level by about 0.02 eV.", "lab_check": "Nothing that this method gives for defects in this film has been checked against measurements. Against six measured amorphous oxides with Sn or Mg, HSE06's gaps were on average 31% too narrow, and HISS's and DD-PBE0's 12 and 15% off (root mean squares). What follows is of the same method in oxides of In, Ga and Zn alone. We found no measured thermodynamic level or formation energy of this defect in an amorphous film, so those and their trends with composition are unchecked. r²SCAN and HSE06 make H a shallow donor in crystalline ZnO, In₂O₃ and β-Ga₂O₃, as H or muonium is observed to be, while DD-PBE0 and HISS put its (+1/−1) level 0.3 eV under β-Ga₂O₃'s conduction edge. In dense amorphous InGaZnO₄ each method makes the lowest H⁺ stabler than the lowest H⁻ up to the conduction edge, in all eight cells, and in HSE06 no neutral atom was stable at any of 58 sites, as measured carriers and muons imply. A hydroxyl beside two trapped electrons, which was searched after that check, is stabler than the cell's lowest H⁺ at the edge in one of them in DD-PBE0 and HISS, and in none in r²SCAN or HSE06. With no bar set, H⁻'s filled level there (at the 50 or so sites where it stood out from the valence band) was on average 27% shallower in HSE06 than a measured state that grows with H but may be OH's, and 3 to 6% deeper in HISS and DD-PBE0. Five of hydrogen's harmonic wavenumbers in crystalline ZnO and In₂O₃ were 5.3% from measured ones in r²SCAN (root mean square, with the stretches' anharmonicity taken out), which just misses our bar of 5%. HSE06's gap of amorphous InGaZnO₄ is 21% under measured ones, and DD-PBE0's and HISS's are 8 to 9% over.", "cell": {"atoms": "In50 W10 O105", "side_Å": 13.28, "film's_density_g/cm³": 6.73}, "site": "cell 2, site 117, an O that was chosen at random, apart from its cell's others", "cell's_gap_eV": {"r²SCAN": 1.9, "HSE06": 2.92, "DD-PBE0": 3.71, "HISS": 3.85, "HSE06, relaxed": 2.99}, "calculated_static_permittivity_in_the_correction": 15.1, "charges": [{"charge": "+1", "starting_structures": "58, of which 12 went to another place or bonding", "hydrogen_is": "a hydroxyl", "hydrogen": [{"nearest_O_Å": 1.008, "next_O_Å": 1.59, "between_those_O_Å": 2.55, "nearest_O's_metals": "In at 2.18 Å (5 O), In at 2.25 Å (6 O), In at 2.31 Å (6 O)", "Bader_charge_e": 0.63}], "from_the_chosen_site_Å": 3.39, "film's_change": {"furthest_move": "O by 0.25 Å"}, "atoms_within_3.5_Å_xyz": "H 0.00 0.00 0.00; O 0.26 -0.20 0.95; O 0.08 0.75 -1.40; In 0.68 2.41 -0.16; In 2.49 -0.47 0.82; In -0.18 -2.25 1.57; In -1.18 0.85 2.43; O -0.76 2.54 1.29; O 2.51 -0.98 -1.22; In 1.16 -0.65 -2.75; O 2.59 1.66 0.33; In -1.54 1.18 -2.62; O 1.90 -2.41 1.42; O -1.51 -1.23 2.80; O -0.66 -3.34 -0.05; O -3.06 0.94 1.31", "H's_wavenumbers_cm⁻¹": [2860, 1141, 1067], "formation_energy_eV": {"r²SCAN": -0.92, "HSE06": -0.76, "DD-PBE0": -0.41, "HISS": -0.45, "HSE06, relaxed": -0.71}, "of_which_the_images'_correction_in_r²SCAN_eV": 0.1, "to_add_for_a_free_energy_eV": {"for its H, against 0.05 bar of H₂": {"100 °C": 0.43, "250 °C": 0.56}}}, {"charge": "0", "searched_without": "any start from the hydroxyl beside trapped electrons, which with one electron may be a form too, and the lowest", "starting_structures": "2, of which 2 gave electrons to the conduction band", "no_form": "r²SCAN found none here, and the hybrids weren't tried."}, {"charge": "−1", "searched_as": "H⁻ on metal", "starting_structures": "45, of which 12 went to another place or bonding and 12 gave electrons to the conduction band", "hydrogen_is": "H on metal", "hydrogen": [{"nearest_O_Å": 2.5, "its_metals": "In at 1.88 Å (5 O), In at 2.16 Å (5 O), In at 2.35 Å (5 O)", "Bader_charge_e": -0.47}], "from_the_chosen_site_Å": 3.16, "film's_change": {"furthest_move": "O by 1.92 Å", "move_over_0.5_Å": "2 O and 1 In", "bonds_broken": "3 In–O", "bonds_made": "1 In–O"}, "atoms_within_3.5_Å_xyz": "H 0.00 0.00 0.00; In -1.66 -0.36 -0.79; In -0.38 2.02 0.66; In 2.02 -1.08 -0.54; O -1.79 0.69 1.60; O -1.36 1.78 -1.32; O 0.32 -2.36 -1.16; O 1.41 -0.18 -2.30; O 2.02 -1.01 1.53; O 1.20 2.54 -0.59; In 0.55 1.68 -2.36; O -2.27 -2.28 -0.22; O 0.88 2.12 2.28; O -1.57 -0.87 -2.83; O -0.35 -3.15 1.40", "H's_wavenumbers_cm⁻¹": [1255, 965, 754], "highest_filled_Kohn–Sham_level_with_over_8%_on_H,_where_near_or_over_the_valence_edge_eV": {"HSE06": -2.71, "DD-PBE0": -3.48, "HISS": -3.51, "HSE06, relaxed": -2.78}, "formation_energy_eV": {"r²SCAN": 1.1, "HSE06": 0.93, "DD-PBE0": 0.57, "HISS": 0.53, "HSE06, relaxed": 0.89}, "of_which_the_images'_correction_in_r²SCAN_eV": 0.07, "a_lower_form_one_hop_away": {"hop": "from H on metal to a hydroxyl", "barrier_in_r²SCAN_eV": 1.33, "formation_energy_eV": {"r²SCAN": 0.95, "HSE06": 0.67, "DD-PBE0": 0.33, "HISS": 0.44, "HSE06, relaxed": 0.61}}, "to_add_for_a_free_energy_eV": {"for its H, against 0.05 bar of H₂": {"100 °C": 0.3}}}, {"charge": "−1", "searched_as": "a hydroxyl beside two trapped electrons", "starting_structures": "86, of which 27 went to another place or bonding, 30 gave electrons to the conduction band and 4 trapped their charge elsewhere in the film", "hydrogen_is": "a hydroxyl", "hydrogen": [{"nearest_O_Å": 0.983, "next_O_Å": 2.0, "between_those_O_Å": 2.93, "nearest_O's_metals": "In at 2.26 Å (5 O), In at 2.28 Å (4 O), In at 2.39 Å (6 O)", "Bader_charge_e": 0.59}], "trapped_electrons": {"of_the_highest_filled_level": "In with 4 O has 24% (and gains 0.73 e), In with 4 O has 13% (and gains 0.37 e)", "closest_of_those_metals": "In–In at 2.90 Å, against 3.57 in the perfect film"}, "from_the_chosen_site_Å": 2.43, "film's_change": {"furthest_move": "O by 2.57 Å", "move_over_0.5_Å": "5 O and 2 In", "bonds_broken": "4 In–O", "bonds_made": "3 In–O"}, "atoms_within_3.5_Å_xyz": "H 0.00 0.00 0.00; O 0.32 0.91 -0.21; O 0.19 -1.94 0.46; O -0.44 -0.22 2.39; O -1.72 -0.47 -1.79; In 2.43 0.19 -0.70; In -1.15 1.62 -1.77; In 0.09 1.75 2.01; O 2.19 -0.33 1.49; O 1.59 -1.26 -2.15; In -1.82 -2.32 -0.30; W 1.04 -1.57 2.30; O -3.01 -1.19 0.97", "H's_wavenumbers_cm⁻¹": [3420, 1017, 934], "trapped_electrons'_Kohn–Sham_level_eV": {"r²SCAN": -0.99, "HSE06": -1.56, "DD-PBE0": -2.29, "HISS": -2.05, "HSE06, relaxed": -1.6}, "formation_energy_eV": {"r²SCAN": 0.24, "HSE06": 0.18, "DD-PBE0": -0.16, "HISS": 0.07, "HSE06, relaxed": 0.06}, "of_which_the_images'_correction_in_r²SCAN_eV": 0.05, "relaxed_at_+1,_in_r²SCAN_at_the_lower_cutoff": {"over_the_form_given_at_+1_eV": 1.05, "film's_furthest_atom_from_its_first_place_Å": 2.31}}], "level_(+1/−1)_from_the_conduction_edge_eV": {"r²SCAN": 0.58, "HSE06": 0.47, "DD-PBE0": 0.12, "HISS": 0.26, "HSE06, relaxed": 0.39}, "that_level_with_each_form_at_−1_eV": {"searched as H⁻ on metal": {"r²SCAN": 1.01, "HSE06": 0.85, "DD-PBE0": 0.49, "HISS": 0.49, "HSE06, relaxed": 0.8}, "searched as a hydroxyl beside two trapped electrons": {"r²SCAN": 0.58, "HSE06": 0.47, "DD-PBE0": 0.12, "HISS": 0.26, "HSE06, relaxed": 0.39}}, "that_level_with_the_lower_forms_one_hop_away_eV": {"r²SCAN": 0.58, "HSE06": 0.47, "DD-PBE0": 0.12, "HISS": 0.26, "HSE06, relaxed": 0.39}, "stable_charge_at_the_conduction_edge,_before_any_hop": {"r²SCAN": "+1", "HSE06": "+1", "DD-PBE0": "+1", "HISS": "+1", "HSE06, relaxed": "+1"}, "those_methods_agree_on_it": true, "notes": ["In the first form at −1, the film doesn't go back once the defect is undone, but in r²SCAN stays 0.74 eV over where it began.", "In the second form at −1, the film doesn't go back once the defect is undone, but in r²SCAN stays 1.15 eV over where it began."], "note_on_the_runs": "A run of rough relaxations has up to four, with the time of all and the steps of the longest.", "run_times": ["rough r²SCAN relaxations of a search, in our DFT code, 56 runs (165 to 166 atoms): 98 to 3,363 s each on 4 vCPUs (AMD EPYC, Intel Xeon).", "relaxations with a learned potential, and not DFT, 2 runs (166 atoms): 6 s each on one shared H100.", "r²SCAN relaxation and single point, in our DFT code, 6 runs (165 to 166 atoms): 337 to 848 s each on 8 vCPUs (AMD EPYC, Intel Xeon).", "single points in HSE06, DD-PBE0, HISS, with the search for lower states, in our DFT code, 4 runs (165 to 166 atoms): 47 to 82 s each on one H100.", "HSE06 relaxation and single point, in our DFT code, 4 runs (165 to 166 atoms): 25 to 30 s each on one H100.", "r²SCAN force constants by finite differences, in our DFT code, 3 runs (166 atoms): 452 to 614 s each on 8 vCPUs (AMD EPYC, Intel Xeon).", "the molecule H₂ in each method, in our DFT code (2 atoms): 44 s on one H200.", "single points in r²SCAN, HSE06, DD-PBE0, HISS, with the search for lower states, in our DFT code (165 atoms): 144 s on one H100.", "single points in HSE06, with the search for lower states, in our DFT code (165 atoms): 43 s on one H100."]}